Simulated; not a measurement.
{"formula": "WSe2", "space_group": "R3m", "property": "band gap under pressure", "method": {"name": "r²SCAN+rVV10, from cells of slightly less and more volume with the shape and atoms relaxed, at 0 K", "program": "dft", "known_error": "In our tests of r²SCAN on nine mostly stiff crystals without moments, the gap's dE/d ln V was on average 1.0 eV from the measured one and its dE/dP 7 meV per GPa, though a soft crystal's error per GPa can be many times that."}, "notes": ["Its molecules, chains or layers are only weakly bound to one another, so the modulus, and any slope per GPa, is rough.", "The slopes leave out spin–orbit coupling, which can change them.", "The remaining notes are on the crystal's structure and ground state.", "The gap in r²SCAN+rVV10 is typically 20 to 30% too narrow, by our tests.", "With spin–orbit coupling a gap in r²SCAN+rVV10 is usually too narrow, so it needn't be nearer the real one than the gap without."], "caution": "Some of these results are doubtful; see the notes after them.", "values": {"gap_slope_with_pressure_meV_per_GPa": -90.7, "gap_slope_with_log_volume_eV": 3.4, "least_direct_gap_slope_with_log_volume_eV": -0.99, "hydrostatic_bulk_modulus_GPa": 37.5}, "measured": ["Measured on WSe2 (P63/mmc): bulk modulus 72 GPa."], "structure": {"cell": {"a": 3.302, "c": 19.741}, "sites": [["W", "3a", 0, 0, 0], ["Se", "3a", 0, 0, 0.2491], ["Se", "3a", 0, 0, 0.4177]], "relaxed_in": "r²SCAN+rVV10", "starting_structure": "a calculated one from the Alexandria database"}, "ground_state": {"method": "r²SCAN+rVV10", "program": "dft", "energy_above_hull_meV_per_atom": 0, "band_gap_eV": 1.16, "band_gap_with_spin_orbit_eV": 1.01, "magnetic_order": "none"}, "notes_on_the_results": {"notes": ["With 2% less and more volume (steps of 0.02 in ln V), and the shape and atoms relaxed, the pressure changes by +0.85 and −0.65 GPa, which is a bulk modulus of 37.5 GPa. Each 1% of volume changes a by 0.10% and c by 0.79%.", "The r²SCAN+rVV10 gap changes by −70 meV when squeezed and by +67 meV when stretched, so dE/d ln V is 3.40 eV and dE/dP is −90.7 meV per GPa.", "The least direct gap changes by +17 meV when squeezed and by −23 meV when stretched, so its dE/d ln V is −0.99 eV and its dE/dP is 26.3 meV per GPa.", "A slope of under 1 eV in the volume is within the method's error, so even its sign is unsure."]}, "run_times": {"this_property": ["r²SCAN+rVV10 relaxation in a fixed cell, 5 runs (3 atoms, 722 k-points): from 9 s (2 steps) to 20 s (3 steps) on 4 vCPUs (AMD EPYC), summing to 69 s.", "r²SCAN+rVV10 single point with band energies, 3 runs (3 atoms, 196 k-points): from 5 s to 6 s (both of those: bands at 59 k-points) on 4 vCPUs (AMD EPYC), summing to 17 s.", "Together these used 5.7 vCPU-minutes."]}}